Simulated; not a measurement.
{"formula": "TaB2", "space_group": "P6/mmm", "property": "a first look at the mean thermal expansion and, from orthorhombic up, each axis's", "method": {"name": "quasi-harmonic phonons in a learned potential, starting from the crystal as relaxed in r²SCAN", "program": "the learned potential PET-OMAD", "settings": {"potential": "PET-OMAD"}, "run_in": "PET-OMAD", "by_quantity": ["Grüneisen parameter: PET-OMAD, quasi-harmonic to first order, on a structure that the potential relaxed and DFT didn't, at 300 K", "heat capacity: PET-OMAD, quasi-harmonic to first order, at constant pressure, on a structure that the potential relaxed and DFT didn't, at 300 K", "linear thermal expansion: PET-OMAD, quasi-harmonic to first order, on a structure that the potential relaxed and DFT didn't, at 300 K; a mean over directions"], "in_general": "The potential, not DFT, relaxes the crystal, whose phonons are calculated with it pulled and pushed. Grüneisen's relation gives the expansion, at the volume of 0 K. A potential's phonons can change erratically with strain. Which axis expands most is often wrong. The potential gives the forces and stresses. Our own scripts relax the crystal and take its compliance and force constants by finite differences, phonopy interpolates those, and the scripts sum over the modes.", "caveats": ["In our test PET-OMAD ranked the axes rightly for only 11 of 22 crystals. It leaves out electrons, spins, defects, melting and other changes of phase, and any anharmonicity beyond the modes' shift with strain.", "This first-order formula was chosen here over the full quasi-harmonic one because it matched measured expansions better, and this crystal may have been among those compared."]}, "caution": "Some of these results are doubtful; see the notes after them.", "values": {"mean_linear_thermal_expansion_at_300_K_by_a_learned_potential_in_10⁻⁶/K": 8.9, "mean_linear_thermal_expansion_from_300_to_1000_K_by_a_learned_potential_in_10⁻⁶/K": null, "mean_Grüneisen_parameter_at_300_K_by_a_learned_potential": 2.36, "thermal_pressure_coefficient_at_300_K_by_a_learned_potential_in_MPa/K": 7.27, "Reuss_bulk_modulus_at_300_K_by_a_learned_potential_in_GPa": null, "heat_capacity_at_constant_pressure_at_300_K_by_a_learned_potential_in_J/(K·mol_of_atoms)": 17.2, "thermal_expansion_along_a_at_300_K_by_a_learned_potential_in_10⁻⁶/K": 0.5, "thermal_expansion_along_b_at_300_K_by_a_learned_potential_in_10⁻⁶/K": 0.5, "thermal_expansion_along_c_at_300_K_by_a_learned_potential_in_10⁻⁶/K": 25.6}, "structure": {"cell": {"a": 3.09, "c": 3.306}, "sites": [["Ta", "1a", 0, 0, 0], ["B", "2d", "1/3", "2/3", 0.5]], "relaxed_in": "r²SCAN", "starting_structure": "a measured one from the Crystallography Open Database"}, "notes_on_the_results": {"notes": ["Thermal expansion, quasi-harmonic to first order, in the learned potential PET-OMAD, which learned PBEsol. The potential itself relaxed the crystal, to 9.04 Å³ per atom, and every value here is for that structure, which DFT didn't relax. The phonons are on a dense mesh, with the crystal pulled and pushed a little. The axes are those of its cell in P6/mmm, with a = 3.09 and c = 3.28 Å. The values along them are very unsure: the length of our pulls alone can part two equivalent directions by 10 × 10⁻⁶/K, as it did when hcp Zr was treated as orthorhombic. In our test PET-OMAD ranked the axes rightly for only 11 of 22 crystals. It leaves out electrons, spins, defects, melting and other changes of phase, and any anharmonicity beyond the modes' shift with strain.", "At 300 K the mean linear coefficient is 8.9 × 10⁻⁶/K: 0.5 across c and 25.6 along c. The mean coefficient is 5.3 at 100 K, 7.6 at 200 K, 9.7 at 400 K, 10.1 at 500 K and 10.6 at 700 K. By 1000 K its length along an axis has changed by over 1.7%, beyond which this first-order theory isn't trusted. At face value, and if the crystal stays solid, it gives an average of 10.3 from 300 to 1000 K, which isn't counted as a result. The modes and the stiffness are kept as at 0 K, so a real crystal's coefficient usually rises further when hot.", "At 300 K the coefficient is the mean Grüneisen parameter, 2.36, times the heat capacity, 3.08 J/(K cm³), over three times the bulk modulus, 272.4 GPa by Reuss's bound, all at the volume that zero-point motion gives at 0 K. The first two multiply to the thermal pressure coefficient, by which the pressure rises at fixed volume: 7.27 MPa/K.", "The lowest third of the modes, at 128 cm⁻¹ on average and with 98% of their kinetic energy on Ta, have a Grüneisen parameter of 3.74, and add 6.7 × 10⁻⁶/K to the mean coefficient. For the middle third (494 cm⁻¹, 99% on B) those are 1.05 and 1.2, and for the highest (703 cm⁻¹, 100% on B) 1.20 and 0.9.", "If the cell were held, the thermal pressure would grow by 5.37 across c and 9.47 along c, in MPa/K. The compliances that turn that into strain, at the volume of 0 K, are S₁₁ + S₁₂ = 2.13, S₁₃ = −1.15 and S₃₃ = 4.01 per TPa.", "Zero-point motion changes the static crystal's volume by +0.77%, and warming to 300 K by a further +0.52%. The bulk modulus, 263.6 GPa in the static crystal, rises with that, where a crystal's usually falls. So the 272.7 GPa that it comes to when warm isn't counted as a result, and the coefficients, which are divided by it, are less sure. The heat capacity at 300 K is 16.9 J/(K·mol of atoms) at constant volume, and 17.2 at constant pressure."], "on_the_method": {"caveats": ["The phonons are on a dense mesh, with the crystal pulled and pushed a little. The axes are those of its cell in P6/mmm, with a = 3.09 and c = 3.28 Å. The values along them are very unsure: the length of our pulls alone can part two equivalent directions by 10 × 10⁻⁶/K, as it did when hcp Zr was treated as orthorhombic."]}}, "run_times": {"this_calculation": ["The learned potential PET-OMAD, relaxation (3 atoms): 11 s on 4 vCPUs (AMD EPYC).", "The learned potential PET-OMAD, relaxation, and quasi-harmonic phonons in supercells (3-atom unit cell): 44 s on 4 vCPUs (AMD EPYC).", "Together these used 3.7 vCPU-minutes."]}}